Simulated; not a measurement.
{"formula": "Y4AlN3", "space_group": "P6_3/mmc", "property": "electric field gradients and quadrupole couplings", "method": {"name": "r²SCAN", "program": "dft", "known_error": "In our tests on 74 crystals, 83 quadrupole couplings of various elements lay typically 10% from the measured ones, and within 25% four times in five, though small ones can be far off."}, "notes": ["The gradients are for atoms at rest. Vzz is the tensor's principal value of largest size. A coupling is the size of eQVzz/h, for the isotope's tabulated quadrupole moment Q (Stone, IAEA, INDC(NDS)-0833, 2021). A site's number counts its element's sites in the structure's order."], "values": {"sites": {"Y1": {"Vzz_1e21_V_per_m2": 1.35, "asymmetry": 0.0}, "Y2": {"Vzz_1e21_V_per_m2": -0.13, "asymmetry": 0.0}, "Al": {"Vzz_1e21_V_per_m2": -6.45, "asymmetry": 0.0, "Vzz_axis": "along c", "isotope": "27Al", "quadrupole_coupling_size_MHz": 22.9, "highest_NQR_line_MHz": 6.86}, "N1": {"Vzz_1e21_V_per_m2": 0.39, "asymmetry": 0.0, "isotope": "14N", "quadrupole_coupling_size_MHz": 0.191, "highest_NQR_line_MHz": 0.143}, "N2": {"Vzz_1e21_V_per_m2": 0.27, "asymmetry": 0.0, "isotope": "14N", "quadrupole_coupling_size_MHz": 0.134, "highest_NQR_line_MHz": 0.101}}}, "structure": {"cell": {"a": 3.478, "c": 26.678}, "sites": [["Y", "4e", 0, 0, 0.1555], ["Y", "4f", "1/3", "2/3", 0.0517], ["Al", "2c", "1/3", "2/3", 0.25], ["N", "2a", 0, 0, 0], ["N", "4f", "1/3", "2/3", 0.6078]], "relaxed_in": "r²SCAN", "starting_structure": "a calculated one from the Open Quantum Materials Database"}, "ground_state": {"method": "r²SCAN", "program": "dft", "energy_above_hull_meV_per_atom": 86, "magnetic_order": "none"}, "notes_on_the_results": {"notes": ["By Löwdin's projections, Al's p orbital along the axis of Vzz holds 1.12 electrons, and the two across it 0.60 each on average. These counts move charge from anions to cations, so they compare only between sites with like neighbours, and to about 0.03 electron. In our tests such counts followed large changes of a gradient, but not always those of about 10%.", "At Y1, Y2, N1 and N2, a coarser mesh of k-points may change the gradient by up to a quarter, or by 0.04 × 10²¹ V/m² where it is small."]}, "run_times": {"this_property": ["r²SCAN single point with electric field gradients (16 atoms, 972 k-points): 8 s on 16 vCPUs (AMD EPYC).", "r²SCAN single point with electric field gradients (16 atoms, 392 k-points): 17 s on 4 vCPUs (AMD EPYC).", "r²SCAN single point (16 atoms, 392 k-points): 23 s on 4 vCPUs (AMD EPYC).", "Together these used 4.8 vCPU-minutes."]}}